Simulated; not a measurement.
{"series": "Hf on B's site in BAs, at each charge, as a scatterer of heat", "what_changes": "the charge", "about": "These values are gathered from the members' own records, and the series may have further members that aren't given here. A pair of members is compared in the methods that have both. The methods disagree on it if two put it in opposite orders, each by more than any stated margin, and it's otherwise too close to tell if one is within that margin. Signs are counted likewise. A percentage is null where the mean size is within the margin. Agreement between methods doesn't show that they're right.", "quantities": [{"quantity": "the thermal resistivity that 1e20 defects per cm³ add at 300 K, in m K/kW", "methods_and_checks": ["Each value is from VASP's force constants in that method, our T-matrix for one defect, and phono3py's Boltzmann equation, with our own sum over the three lowest branches. HSE06 and PBEsol take part of their force constants from r²SCAN, so the three aren't independent. Scattering by free carriers is left out, and for dopants that give them the measured added resistivity is typically four times r²SCAN's. For other impurities r²SCAN's is typically off by a factor of 1.6, either way. Both missed our pass mark of 1.5. Defects nearly always lower the conductivity, so the tally of signs says little here."], "members": [{"member": "a charge of +1", "note": "In r²SCAN the guest has moved 1.0 Å off the site of the B that it replaces, so it isn't a plain substitution.", "r²SCAN": 12.4, "HSE06": 11.9, "PBEsol": 12.3}, {"member": "a charge of −1", "note": "It's rough in HSE06, for a reason that its own record gives. In r²SCAN the guest has moved 2.0 Å off the site of the B that it replaces, so it isn't a plain substitution, and is more like an interstitial beside a vacancy.", "HSE06": 22.1}]}, {"quantity": "the fall in the conductivity, as a mean over directions, at 300 K with 1e20 defects per cm³, in per cent", "methods_and_checks": ["Each value is from VASP's force constants in that method, our T-matrix for one defect, and phono3py's Boltzmann equation, with our own sum over the three lowest branches. HSE06 and PBEsol take part of their force constants from r²SCAN, so the three aren't independent. Scattering by free carriers is left out, and for dopants that give them the measured added resistivity is typically four times r²SCAN's. For other impurities r²SCAN's is typically off by a factor of 1.6, either way. Both missed our pass mark of 1.5. Defects nearly always lower the conductivity, so the tally of signs says little here."], "members": [{"member": "a charge of +1", "note": "In r²SCAN the guest has moved 1.0 Å off the site of the B that it replaces, so it isn't a plain substitution.", "r²SCAN": 94.7, "HSE06": 95.1, "PBEsol": 93.9}, {"member": "a charge of −1", "note": "It's rough in HSE06, for a reason that its own record gives. In r²SCAN the guest has moved 2.0 Å off the site of the B that it replaces, so it isn't a plain substitution, and is more like an interstitial beside a vacancy.", "HSE06": 97.3}]}, {"quantity": "the guest's mean stiffness against being moved alone, as a change in per cent from that of the atom that it replaces", "methods_and_checks": ["Each value is from VASP's force constants in that method, our T-matrix for one defect, and phono3py's Boltzmann equation, with our own sum over the three lowest branches. HSE06 and PBEsol take part of their force constants from r²SCAN, so the three aren't independent. Scattering by free carriers is left out, and for dopants that give them the measured added resistivity is typically four times r²SCAN's. For other impurities r²SCAN's is typically off by a factor of 1.6, either way. Both missed our pass mark of 1.5."], "members": [{"member": "a charge of +1", "note": "In r²SCAN the guest has moved 1.0 Å off the site of the B that it replaces, so it isn't a plain substitution.", "r²SCAN": 19.0, "HSE06": 14.0, "PBEsol": 15.0}, {"member": "a charge of −1", "note": "It's rough in HSE06, for a reason that its own record gives. In r²SCAN the guest has moved 2.0 Å off the site of the B that it replaces, so it isn't a plain substitution, and is more like an interstitial beside a vacancy.", "HSE06": 49.0}]}]}